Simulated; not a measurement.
{"formula": "MgSnSb2", "space_group": "I-42d", "property": "dielectric response", "method": {"name": "r²SCAN perturbation theory for the field, and r²SCAN+rVV10 finite displacements for the vibrations, at 0 K", "program": "dft", "known_error": "In our tests against measurements, in r²SCAN, electronic permittivities of main-group and closed-shell compounds were typically 4% too high (65 crystals), and static ones under 20 were 4% off (85, mostly measured at room temperature)."}, "notes": ["In our tests on crystals that have gaps under 1.5 eV and no Pb or Bi, the electronic permittivity was up to 40% off.", "The indices and the reflectance, at normal incidence, hold well below the gap and above the vibrations, and the polarisability is by Clausius and Mossotti's relation. A single permittivity is a mean over directions, and the single index and the reflectance follow from the mean electronic permittivity. The principal indices are listed lowest first, and the birefringence is their spread.", "Tensors have x along a and y in the plane of a and b, and a Born tensor is that of the atom at its site's listed position, with a row for each direction of the field.", "The listed frequencies are harmonic, at Γ and transverse, with each degenerate set given once. Stability away from Γ wasn't calculated.", "The static permittivity is for a cell that keeps its shape, so it leaves out any part from a piezoelectric strain.", "The values leave out spin–orbit coupling.", "The remaining notes are on the crystal's structure and ground state.", "Without spin–orbit coupling, a narrow gap in r²SCAN+rVV10 of a compound of Sb, Te, Hg or Tl can be too wide as well as too narrow.", "With spin–orbit coupling a gap in r²SCAN+rVV10 is usually too narrow, so it needn't be nearer the real one than the gap without."], "caution": "Some of these results are doubtful; see the notes after them.", "structure": {"cell": {"a": 6.538, "c": 12.842}, "sites": [["Mg", "4a", 0, 0, 0], ["Sn", "4b", 0, 0, 0.5], ["Sb", "8d", 0.249, 0.25, 0.125]], "relaxed_in": "r²SCAN+rVV10", "starting_structure": "a calculated one, made by putting other elements into a structure from the Materials Project or the Crystallography Open Database and relaxing it with the learned potential PET-OMat"}, "values": {"static_permittivity": 13.6, "electronic_permittivity": 11.9, "ionic_permittivity": 1.71, "refractive_index": 3.45, "principal_refractive_indices": [3.408, 3.408, 3.523], "birefringence": 0.114, "reflectance_below_the_gap": 0.303, "electronic_polarisability_Å3_per_formula_unit": 25.7, "static_permittivity_tensor": [[13.3, 0, 0], [0, 13.3, 0], [0, 0, 14.1]], "electronic_permittivity_tensor": [[11.6, 0, 0], [0, 11.6, 0], [0, 0, 12.4]], "born_charges_e": [{"site": "Mg", "mean": 1.75, "tensor": [[1.88, 0.39, 0], [-0.39, 1.88, 0], [0, 0, 1.51]]}, {"site": "Sn", "mean": 1.96, "tensor": [[1.91, -0.55, 0], [0.55, 1.91, 0], [0, 0, 2.06]]}, {"site": "Sb", "mean": -1.86, "tensor": [[-1.82, 0, 0], [0, -1.97, -0.3], [0, -0.5, -1.78]]}], "infrared_active_frequencies_cm-1": [43, 65, 66, 170, 181, 181, 244, 256, 258], "permittivity_that_each_adds": [0.01, 0.17, 0.1, 0.03, 0.14, 0.22, 0.24, 0.55, 0.25], "other_optical_frequencies_cm-1": [70, 122, 129, 137, 172, 259], "highest_polar_longitudinal_frequency_cm-1": 266}, "ground_state": {"method": "r²SCAN+rVV10", "program": "dft", "energy_above_hull_meV_per_atom": 22, "magnetic_order": "none"}, "notes_on_the_results": {"notes": ["The least direct gap is only 0.80 eV in r²SCAN, whose gaps are usually too narrow, so the electronic permittivity and the figures that follow from it may be too large. In our tests r²SCAN's ε∞ was 7% above measurement in GaAs, but 29% in Cu₂O, whose band edge has d states.", "Of the 1.71 that the ions add to the mean permittivity, 0.55 comes from the vibration at 256 cm⁻¹ (kinetic energy 84% Mg and 16% Sb), 0.25 from that at 258 cm⁻¹ (80% Mg and 19% Sb) and 0.24 from that at 244 cm⁻¹ (87% Mg and 13% Sb). The lowest vibration that adds 0.1 or more is at 65 cm⁻¹ (64% Sb, 22% Sn and 13% Mg), and adds 0.17. The polar vibrations' mean frequency, weighted by what each adds and taken over inverse squares, is 137 cm⁻¹. That leaves out those under 65 cm⁻¹, which together add only 0.01.", "The lowest optical vibration's kinetic energy is 66% Sb and 24% Sn, and the highest one's 88% Mg and 11% Sb."]}, "run_times": {"this_property": ["r²SCAN+rVV10 finite-difference Γ-point phonons with their ground state (8 atoms, 75 k-points): 63 s on 4 vCPUs (AMD EPYC 9R45).", "r²SCAN DFPT permittivity and Born charges with their ground state (8 atoms, 75 k-points, further k-points of its own for the field's response): 1.8 min on 4 vCPUs (Intel Xeon 6975P-C).", "Together these used 12 vCPU-minutes."]}}